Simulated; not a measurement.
{"formula": "CaRhPt", "space_group": "Imma", "property": "Bader charges", "method": {"name": "r²SCAN, with Bader's analysis of the density", "program": "our DFT code", "known_error": "In our tests on over 100 crystals, our DFT code's and VASP's mean charges of an element differed by 0.01 e in the median, and by about 0.3 e at most, in perchlorates, where our DFT code's match a calculation with all the electrons."}, "notes": ["A Bader charge is not an oxidation state: in a salt it's usually smaller, and in an alloy it also counts how the atoms share the space.", "Our own script averages the atoms' charges, and gives any maximum of the density on a bond between two like atoms of a non-metal or metalloid to those atoms.", "Electrons between the atoms, as in an electride, count as an atom's unless the density has a maximum there.", "The values leave out spin–orbit coupling."], "structure": {"cell": {"a": 5.317, "b": 5.362, "c": 7.598}, "sites": [["Ca", "4e", 0, 0.25, 0.6238], ["Rh", "4c", 0.25, 0.25, 0.25], ["Pt", "4a", 0, 0, 0]], "relaxed_in": "r²SCAN", "starting_structure": "a calculated one from the Alexandria database"}, "values": {"mean_charges_e": {"Ca": 1.38, "Rh": -0.52, "Pt": -0.86}, "mean_basin_volumes_Å3": {"Ca": 12.7, "Rh": 19.6, "Pt": 21.9}}, "ground_state": {"method": "r²SCAN", "program": "our DFT code", "energy_above_hull_meV_per_atom": 0, "magnetic_order": "none"}, "run_times": {"this_property": ["Our DFT code, r²SCAN single point with Bader charges (6 atoms, 9×9×9 k-mesh): 13 s on 4 vCPUs (AMD EPYC)."]}}